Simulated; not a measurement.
{"formula": "CaCd2IrO6", "space_group": "P2_1/c", "property": "Mössbauer parameters", "of": {"nucleus": "193Ir"}, "method": {"name": "r²SCAN", "program": "dft", "known_error": "These runs use the DFT code's usual PAW data, as the ground state did."}, "notes": ["The hyperfine field rests on the calculated magnetic order, leaves out its orbital and dipolar parts, which can be as large, and isn't given as a value. It has hardly been tested at this nucleus, and may be several times off.", "Spin–orbit coupling is left out, which can move the gradients at and beside Ir. In our tests it moved some heavy elements' by next to nothing, and Bi's in Bi₂Se₃ by over half.", "The gradients are those of the magnetic state, whose order, uneven filling of the orbitals or slight distortion can give a site a gradient or an asymmetry that the structure's symmetry forbids.", "The gradient at Ir depends on how its open d shell is filled, which spin–orbit coupling, left out here, can change. In our tests on four salts of Fe with nearly degenerate d orbitals, the splittings were mostly 1.6 to 3 times too large.", "Where the asymmetry is near 1, the signs and Vzz's axis say little.", "The remaining notes are on the crystal's structure and ground state.", "With spin–orbit coupling a gap in r²SCAN is usually too narrow, so it needn't be nearer the real one than the gap without.", "The magnetic orders were compared without spin–orbit coupling, which is strong on Ir, and can change which is lowest.", "r²SCAN can choose the wrong magnetic order, or give one to a crystal that really has none."], "caution": "The crystal's structure or ground state is in some doubt; see the notes after the results.", "structure": {"cell": {"a": 5.536, "b": 5.671, "c": 9.713, "beta": 124.35}, "sites": [["Ca", "2a", 0, 0, 0], ["Cd", "4e", 0.2481, 0.0452, 0.743], ["Ir", "2d", 0.5, 0, 0.5], ["O", "4e", 0.1606, 0.075, 0.2759], ["O", "4e", 0.2591, 0.6672, 0.0488], ["O", "4e", 0.4202, 0.2182, 0.0784]], "relaxed_in": "r²SCAN", "starting_structure": "a calculated one from the Alexandria database"}, "values": {"sites": {"Ir": {"isomer_shift_mm_per_s": 0.91, "quadrupole_splitting_mm_per_s": -1.82, "Vzz_1e21_V_per_m2": -10.5, "asymmetry": 0.88, "Vzz_axis": "towards a neighbouring O", "contact_hyperfine_field_T": null}}}, "ground_state": {"method": "r²SCAN", "program": "dft", "energy_above_hull_meV_per_atom": 17, "magnetic_order": "antiferromagnetic"}, "notes_on_the_results": {"notes": ["The parameters are for atoms at rest. Velocities are for the γ ray of 73 keV. The splitting has the sign of eQVzz, for the ground level's tabulated quadrupole moment Q of +751 mb (Stone, IAEA, INDC(NDS)-0833, 2021).", "At Ir the calculation gives a contact hyperfine field of size 83.1 T.", "By Löwdin's projections in the DFT code, Ir's d orbitals hold 6.51 electrons, and dxy + dx²−y² − (dxz + dyz)/2 − dz² is +0.02, with z along the axis of Vzz. These counts move charge from anions to cations, so they compare only between sites with like neighbours, and to about 0.03 electron. A positive imbalance makes Vzz more positive, but uneven p orbitals, which aren't counted, often outweigh it.", "The isomer shift is against Ir metal, from the density at the nucleus by a straight line that is fitted to the measured shifts of 7 sites. So few sites make the known error itself unsure, and five of them are complex ions, which we calculated in salts of our own choice.", "The remaining notes are on the crystal's structure and ground state.", "The ground state's band edges weren't searched for again with spin–orbit coupling, so its gap with that may be too wide.", "Without a U, the gap in r²SCAN of a compound with moments on an open d shell can be several times too narrow."]}, "run_times": {"this_property": ["r²SCAN single point with electric field gradients (40 atoms, 80 k-points, spin-polarised): 37 s on 16 vCPUs (Intel Xeon).", "r²SCAN single point (40 atoms, 80 k-points, spin-polarised): 67 s on 16 vCPUs (Intel Xeon).", "Together these used 28 vCPU-minutes."]}}